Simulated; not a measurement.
{"formula": "La4Cu", "space_group": "I4/m", "property": "Bader charges", "method": {"name": "r²SCAN, with Bader's analysis of the density", "program": "our DFT code", "known_error": "In our tests on over 100 crystals, our DFT code's and VASP's mean charges of an element differed by 0.01 e in the median, and by about 0.3 e at most, in perchlorates, where our DFT code's match a calculation with all the electrons."}, "notes": ["A Bader charge is not an oxidation state: in a salt it's usually smaller, and in an alloy it also counts how the atoms share the space.", "Our own script averages the atoms' charges, and gives any maximum of the density on a bond between two like atoms of a non-metal or metalloid to those atoms.", "Electrons between the atoms, as in an electride, count as an atom's unless the density has a maximum there."], "caution": "The crystal's structure or ground state is in some doubt; see the notes after the results.", "structure": {"cell": {"a": 9.294, "c": 3.786}, "sites": [["La", "8h", 0.2424, 0.4257, 0], ["Cu", "2a", 0, 0, 0]], "relaxed_in": "r²SCAN", "starting_structure": "a calculated one from the Alexandria database"}, "values": {"mean_charges_e": {"La": 0.38, "Cu": -1.52}, "mean_basin_volumes_Å3": {"La": 34.0, "Cu": 27.5}}, "ground_state": {"method": "r²SCAN", "program": "our DFT code", "energy_above_hull_meV_per_atom": 5, "magnetic_order": "antiferromagnetic"}, "notes_on_the_results": {"notes": ["The remaining notes are on the crystal's structure and ground state.", "DFT often gives a metal weak moments that the real one lacks, so this one's may not be real."]}, "run_times": {"this_property": ["Our DFT code, r²SCAN single point with Bader charges, 2 runs (5 atoms, 648 k-points, spin-polarised): 63 to 75 s each on 16 vCPUs (AMD EPYC)."]}}